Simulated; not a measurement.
{"title": "Cl₂ breaking the Si–O back bond of (*O)₂SiF₂, on α-quartz SiO₂(0001) with 9.7 geminal silanols per nm²", "sort": "cleavage of a back bond", "process": "chemical etching, by neutral molecules or atoms in a vacuum, with no ions, light or solvent", "equation": "(*O)₂SiF₂ + Cl₂(g) → (*O)SiClF₂ + *OCl", "notation": "A star marks an atom that is bound to the rest of the solid, a dot a dangling bond, and (g) one molecule or atom in the gas.", "surface": "α-quartz SiO₂(0001) with 9.7 geminal silanols per nm². On the reacting Si atom, F and F took the place of OH and OH.", "molecules": ["Cl₂, chlorine"], "series": [{"series": "A molecule breaks one of a surface atom's bonds (the proton's relay: none; the surface: α-quartz SiO₂(0001) with 9.7 geminal silanols per nm²; the site: 1; the bond: to *O (a back bond); the atom's end groups: F₂; the atom's bonds to the solid: 2)", "what_changes": "the etchant", "here": "Cl₂"}, {"series": "A molecule breaks one of a surface atom's bonds (the etchant: Cl₂; the proton's relay: none; the surface: α-quartz SiO₂(0001) with 9.7 geminal silanols per nm²; the site: 1; the bond: to *O (a back bond); the atom's bonds to the solid: 2)", "what_changes": "the atom's end groups", "here": "F₂"}, {"series": "A molecule breaks one of a surface atom's bonds (the etchant: Cl₂; the proton's relay: none; the atom's end groups: F₂; the atom's bonds to the solid: 2; the kind of bond: one to the solid)", "what_changes": "the surface and its site", "here": "α-quartz SiO₂(0001) with 9.7 geminal silanols per nm²; site 1; (*O)₂SiF₂; bond to *O (a back bond)"}, {"series": "A molecule breaks one of a surface atom's bonds (the etchant: Cl₂; the proton's relay: none; the surface: α-quartz SiO₂(0001) with 9.7 geminal silanols per nm²; the site: 1; the atom's end groups at first: F₂; the kind of bond: one to the solid; the earlier steps' gas: HF)", "what_changes": "the number of earlier steps on that atom", "here": "0, (*O)₂SiF₂, bond to *O (a back bond)"}], "method": {"slab": "The slab was cut from the bulk crystal, with five planes of Si. Its lowest layers are held at the bulk's places, and their cut bonds are capped with OH. Its top was annealed with the learned potential PET-MAD-S 1.6, and r²SCAN+rVV10 then chose among several forms. For this record DFT relaxed all but the 56 held atoms of the slab's 145 (Si₃₅H₂₆O₈₂F₂), in a periodic cell of 12.88 by 12.88 Å at 120° (1.44 nm²) that is 25 Å high. The cell's sides and the held atoms' places were set beforehand, with our DFT code, another plane-wave PAW code.", "dft": "Plane-wave PAW DFT in VASP 6.6.1, with a cutoff of 500 eV, the Γ point alone, Gaussian smearing of 0.01 eV and a dipole correction. Each gas is one molecule in a box, at the same cutoff. The PAW datasets are VASP's Cl_h, F_GW_new, H_GW, O_GW_new and Si, whose projectors are applied in real space on slabs. Structures were converged on r²SCAN+rVV10's own forces, to 0.03 eV/Å unless a doubt says otherwise, by our optimiser, in which a learned potential only chooses the next point. A few later relaxations took BFGS steps instead. Each energy is then a single point from a fresh start, with its total moment held at a whole number. Where a closed shell on a slab had orbitals that polarise easily, or a narrow gap, a start with opposed moments was tried too, and a triplet if that won, if the gap was narrow or, in r²SCAN+rVV10, if one atom had filled and empty levels close together. A molecule with a small gap was tried at other total moments. Other methods began from r²SCAN+rVV10's moments, and on a slab kept an open shell's total. The lowest state is given, and that search can miss a lower one. The values in HSE06-D3(BJ), rev-vdW-DF2 and RPBE are such single points on r²SCAN+rVV10's structures, and not those methods' own minima or saddles. RPBE has no dispersion term, so can put a state that dispersion binds, as it does a large adsorbed molecule, far too high. Short launches in RPBE start each run, seed its spins, and print the charges of r²SCAN+rVV10's orbitals, which they then hold still. Their energies and forces, of which VASP can warn, aren't used. HSE06's exact exchange is on VASP's coarser grid (PRECFOCK = Fast), which by an estimate puts about 1% of such cases off by 0.02 to 0.05 eV, or over 10% of a small value.", "search": "Paths were searched with the potential PET-MAD (PET-MAD-S 1.6, learned from r²SCAN without spin), with D3(BJ) added. From 2 choices of reacting atoms it relaxed 179 poses with the bonds half made, tried to climb from 26 of them to saddles, and drove the bonds from 16 other starts, and found 40 paths, repeats included. 3 of the lowest paths were then tried in DFT. The record gives one that runs downhill from the gas if there is one, and otherwise the lowest, preferring those without side reactions. Each saddle has a negative curvature in DFT, and was followed down on both sides. A lower path, or another reaction altogether, may exist. Any barrier between the gas and the path's start wasn't searched for in DFT. Beside those counts, a second search from 40 new starts, with another learned potential, offered DFT no further path. Paths that begin after some other reaction were refused. The lowest product was also sought by a second search, from new starts.", "clusters": "A value “on a cluster” is the slab's in HSE06-D3(BJ), plus the named method's less HSE06-D3(BJ)'s on H4Cl2F2O2Si2, which is cut from each structure around the reacting atoms, with H on its 4 cut bonds. A gas is its own cluster. Those runs are PySCF's, all-electron and scalar-relativistic (X2C), with density fitting and no counterpoise correction. The functionals are in x2c-TZVPPall with added diffuse functions, and the VV10 and rVV10 terms are evaluated on densities that were converged without them. CCSD(T) is on restricted Hartree–Fock orbitals in x2c-TZVPPall, with a frozen core, and without the empty natural orbitals that MP2 and HSE06 hardly fill. MP2 adds those orbitals and the step to x2c-QZVPPall with diffuse functions, without extrapolating. Whatever the cluster leaves out, such as most of a molecule's binding by dispersion, stays the hybrid's. As a test of the cut, the change from r²SCAN+rVV10 to HSE06-D3(BJ) in the barrier differs by 0.01 eV between cluster and slab, or 0% of that value. In six steps of deposition, ωB97M-V's values on a cluster lay a mean 0.07 eV (6%) from its values on the whole slab in our DFT code, mostly binding more, and 0.19 eV (25%) for one adsorption.", "zero_point_terms": "They are harmonic, from the vibrations of 8 atoms at and around the reacting bonds, with all the others held. DFT's are from central differences of 0.03 Å, which soften the turning of an X–H, so that a free H₂'s or HF's reads up to about 200i cm⁻¹. "}, "known_errors": ["Where 17 saddles from the same search were set against experiments, mostly for small molecules on silicon and metals, r²SCAN+rVV10's energy from the gas was off by 0.38 eV on average (70% of their mean size), and too low in 16. Against seven measured activation energies of eliminations from silanes, halodisilanes and germanes in the gas, r²SCAN+rVV10 with zero-point terms was off by 0.18 eV on average (8%), and missed our mark on the changes between like reactions (0.28 eV off, or about 100% of their mean size). On those molecules ωB97M-V (7%) and CCSD(T) (5%) met our marks. The highest step of one atom's removal didn't predict the measured activation energies of eight whole etches of Si and SiO₂, and missed our mark. Three of those, all by halogens or their atoms, had a stage for which no path to a stable product was found, and the other five were off by 0.8 eV on average (about 80%). These checks, and any counts of repeated searches, are from calculations in our DFT code, another code. The quickest 26 of 28 steps that were searched afresh in both codes had the same sort of outcome, though in one a search found only a part of the path. Their r²SCAN+rVV10 barriers and other energies differed by a mean 0.018 eV (under 2%), and by at most 0.05 eV but for two reaction energies (0.13 and 0.28 eV), whose searches probably found different products. The other 2 weren't compared.", "In a random 44 steps with a whole barrier, a harder search from another seed moved that by a mean 0.04 eV (3%), and lowered no highest saddle by over 0.05 eV, but in two it found only a barrier 0.3 or 0.5 eV (5 or 48%) higher. Of eight with a partial or stray path, it lowered one by 1.05 eV (75% of those barriers' mean). Of 11 with no barrier, it gave a saddle in one. ", "Energies are electronic ones, extrapolated to no smearing, with no zero-point, thermal or entropy terms and no spin–orbit coupling. They hold for this slab and coverage, and the slab's size wasn't varied for this case."], "doubts": ["In this step both of the molecule's halves form new bonds. A step in which one atom is taken and the rest escapes as a radical wasn't searched, and may be easier.", "Some of these results are doubtful; see the notes after them."], "reacting_bonds": {"mechanism_searched": "The reacting Si atom gains Cl, and the O atom from which it parts gains Cl.", "site_and_mechanism": "directly", "bonds_to_form": ["Si85–Cl146", "O77–Cl147"], "bonds_to_break": ["Cl146–Cl147", "Si85–O77"]}, "outcome": "One saddle was found on the path.", "values": [{"quantity": "barrier", "definition": "The energy of the saddle less that of the adsorbed complex. The path itself starts 0.07 eV above the latter, and no barrier between those two was calculated.", "eV": {"r²SCAN+rVV10": 2.76, "CCSD(T) on a cluster": 3.41, "HSE06-D3(BJ)": 3.03, "rev-vdW-DF2": 2.57, "RPBE": 2.96, "ωB97M-V on a cluster": 3.37}, "agreement": "The slab's 3 methods with dispersion span 0.46 eV, or 17% of r²SCAN+rVV10's value.", "zero_point_term_to_add_eV": {"r²SCAN+rVV10": -0.01}}, {"quantity": "saddle's energy from the gas", "definition": "The energy of the saddle less that of the reactants apart. It's negative where the saddle lies below the gas's level.", "eV": {"r²SCAN+rVV10": 2.39, "CCSD(T) on a cluster": 3.09, "HSE06-D3(BJ)": 2.71, "rev-vdW-DF2": 2.25, "RPBE": 3.01, "ωB97M-V on a cluster": 3.05}, "agreement": "The slab's 3 methods with dispersion agree on the sign, and span 0.46 eV, or 19% of r²SCAN+rVV10's value. RPBE, without dispersion, has the same sign as r²SCAN+rVV10.", "zero_point_term_to_add_eV": {"r²SCAN+rVV10": 0.01}}, {"quantity": "reverse barrier", "definition": "The energy of the saddle less that of the path's end.", "eV": {"r²SCAN+rVV10": 0.41, "CCSD(T) on a cluster": 0.7, "HSE06-D3(BJ)": 0.56, "rev-vdW-DF2": 0.27, "RPBE": 0.2, "ωB97M-V on a cluster": 0.81}, "agreement": "The slab's 3 methods with dispersion span 0.29 eV, or 71% of r²SCAN+rVV10's value.", "zero_point_term_to_add_eV": {"r²SCAN+rVV10": -0.01}}, {"quantity": "largest rise", "definition": "Each method's own largest rise from one state to a later one, between the reactants and the products, among the states that it calculated. In r²SCAN+rVV10 it's from the adsorbed complex to the saddle.", "eV": {"r²SCAN+rVV10": 2.76, "CCSD(T) on a cluster": 3.41, "HSE06-D3(BJ)": 3.03, "rev-vdW-DF2": 2.57, "RPBE": 3.01, "ωB97M-V on a cluster": 3.37}, "agreement": "The slab's 3 methods with dispersion span 0.46 eV, or 17% of r²SCAN+rVV10's value.", "zero_point_term_to_add_eV": {"r²SCAN+rVV10": -0.01}}, {"quantity": "adsorption energy", "definition": "The energy of the adsorbed complex less that of the reactants apart. It's negative where the gas binds, before it reacts. Only places near the reacting sites were searched.", "eV": {"r²SCAN+rVV10": -0.37, "CCSD(T) on a cluster": -0.32, "HSE06-D3(BJ)": -0.33, "rev-vdW-DF2": -0.32, "RPBE": 0.06, "ωB97M-V on a cluster": -0.32}, "agreement": "The slab's 3 methods with dispersion agree on the sign, and span 0.05 eV, or 14% of r²SCAN+rVV10's value. RPBE, without dispersion, has the opposite sign to r²SCAN+rVV10.", "zero_point_term_to_add_eV": {"r²SCAN+rVV10": 0.02}}, {"quantity": "reaction energy", "definition": "The energy of the path's end less that of the reactants apart. It's negative where the step releases energy. The product is the minimum in which this path ends, and may not be the lowest.", "eV": {"r²SCAN+rVV10": 1.98, "CCSD(T) on a cluster": 2.39, "HSE06-D3(BJ)": 2.15, "rev-vdW-DF2": 1.98, "RPBE": 2.81, "ωB97M-V on a cluster": 2.23}, "agreement": "The slab's 3 methods with dispersion agree on the sign, and span 0.17 eV, or 9% of r²SCAN+rVV10's value. RPBE, without dispersion, has the same sign as r²SCAN+rVV10.", "zero_point_term_to_add_eV": {"r²SCAN+rVV10": 0.02}}, {"quantity": "reaction energy to the lowest product found", "definition": "The same equation's energy, to the lowest product found, which was built from another form of it by exchanging the places of unlike groups on one or two atoms, and relaxed by DFT. No path to that product was calculated. This case's series take this value. Its route or site: directly. In it O77 is bonded to Si70 and Cl147; Si85 is bonded to F145, F144, O78 and Cl146; Cl146 is bonded to Si85; Cl147 is bonded to O77 and Si70.", "eV": {"r²SCAN+rVV10": 1.76, "HSE06-D3(BJ)": 1.92, "rev-vdW-DF2": 1.86, "RPBE": 2.86}, "agreement": "The slab's 3 methods with dispersion agree on the sign, and span 0.16 eV, or 9% of r²SCAN+rVV10's value. RPBE, without dispersion, has the same sign as r²SCAN+rVV10."}], "rate_constants": {"about": "log₁₀ of rates in s⁻¹ over one saddle at one site, by harmonic transition-state theory. Each takes its method's energies, and r²SCAN+rVV10's quantum vibrations of the atoms that the zero-point terms cover, with those under 50 cm⁻¹ raised to that. The spread is that of the methods with dispersion. It isn't the whole error, since tunnelling, other paths, anharmonic motion and the other atoms' entropy are left out. None is given where a barrier is too low for the theory, or from a molecule that the method binds by under 3kT. They haven't been checked against measurements, and aren't rates of growth or etching.", "tables": [{"of": "From the gas over the saddle. It's for a free site and an ideal gas at 1 Torr, and holds while adsorbed molecules mostly desorb again. None is given where they would mostly fill the site.", "rates": [{"celsius": 25, "log10_per_second": {"r²SCAN+rVV10": -39.2, "CCSD(T) on a cluster": -51.1, "HSE06-D3(BJ)": -44.6, "rev-vdW-DF2": -36.8, "RPBE": -49.8, "ωB97M-V on a cluster": -50.3}, "spread_in_decades": 14.3}, {"celsius": 250, "log10_per_second": {"r²SCAN+rVV10": -21.6, "CCSD(T) on a cluster": -28.4, "HSE06-D3(BJ)": -24.7, "rev-vdW-DF2": -20.3, "RPBE": -27.7, "ωB97M-V on a cluster": -28.0}, "spread_in_decades": 8.1}, {"celsius": 600, "log10_per_second": {"r²SCAN+rVV10": -12.1, "CCSD(T) on a cluster": -16.2, "HSE06-D3(BJ)": -14.0, "rev-vdW-DF2": -11.3, "RPBE": -15.7, "ωB97M-V on a cluster": -15.9}, "spread_in_decades": 4.9}]}, {"of": "From the adsorbed complex over the saddle. The molecule can desorb instead, so this doesn't rank gases by how readily they react.", "rates": [{"celsius": 25, "log10_per_second": {"r²SCAN+rVV10": -35.2, "CCSD(T) on a cluster": -46.2, "HSE06-D3(BJ)": -39.8, "rev-vdW-DF2": -32.0, "RPBE": null, "ωB97M-V on a cluster": -45.5}, "spread_in_decades": 14.2}, {"celsius": 250, "log10_per_second": {"r²SCAN+rVV10": -15.3, "CCSD(T) on a cluster": -21.6, "HSE06-D3(BJ)": -17.9, "rev-vdW-DF2": -13.5, "RPBE": null, "ωB97M-V on a cluster": -21.1}, "spread_in_decades": 8.1}, {"celsius": 600, "log10_per_second": {"r²SCAN+rVV10": -4.7, "CCSD(T) on a cluster": -8.4, "HSE06-D3(BJ)": -6.3, "rev-vdW-DF2": -3.6, "RPBE": null, "ωB97M-V on a cluster": -8.2}, "spread_in_decades": 4.8}]}, {"of": "Backwards from the path's end over the saddle.", "rates": [{"celsius": 25, "log10_per_second": {"r²SCAN+rVV10": 5.9, "CCSD(T) on a cluster": 1.1, "HSE06-D3(BJ)": 3.3, "rev-vdW-DF2": 8.2, "RPBE": 9.4, "ωB97M-V on a cluster": -0.9}, "spread_in_decades": 9.1}, {"celsius": 250, "log10_per_second": {"r²SCAN+rVV10": 8.9, "CCSD(T) on a cluster": 6.1, "HSE06-D3(BJ)": 7.4, "rev-vdW-DF2": 10.2, "RPBE": 10.9, "ωB97M-V on a cluster": 5.0}, "spread_in_decades": 5.2}, {"celsius": 600, "log10_per_second": {"r²SCAN+rVV10": 10.5, "CCSD(T) on a cluster": 8.8, "HSE06-D3(BJ)": 9.6, "rev-vdW-DF2": 11.3, "RPBE": 11.7, "ωB97M-V on a cluster": 8.1}, "spread_in_decades": 3.2}]}]}, "states": {"about": "All of these are r²SCAN+rVV10's, unless a key names another method. An atom's number is its place in the cell, and a bonded neighbour is any atom within about 1.3 times the sum of the covalent radii, which at a saddle can be a mere contact. Energies count from the surface before the step, with any arriving gas far away. An imaginary wavenumber is from DFT's curvature along a direction that the optimiser's model gave, so its size is roughly a lower limit. A slab's gap and edges are those of the whole thin slab at its k-points, surface states and underside included, so they aren't the material's own. Where a molecule has no bound empty level, its LUMO is a state of its box. The dipole is the whole cell's, and is positive where its positive end is on top. Bader's charges are from VASP's smooth valence density, in basins that critic2 found, and in tests lay up to 0.23 e from those of our DFT code (about 6% of Si's, and 10% of H's). ", "in_order": [{"state": "the surface before the step", "is": "a minimum", "lengths_Å": {"Si85–O77": 1.6}, "bonded_neighbours_Å": {"O77": "Si85 1.60, Si70 1.63", "Si85": "F145 1.58, F144 1.58, O77 1.60, O78 1.60"}, "bader_charges_e": {"O77": -1.62, "Si85": 3.27}, "gap_eV": {"r²SCAN+rVV10": 6.22, "HSE06-D3(BJ)": 7.41}, "band_edges_from_the_vacuum_eV": {"r²SCAN+rVV10": {"highest_filled": -8.17, "lowest_empty": -1.95}, "HSE06-D3(BJ)": {"highest_filled": -9.11, "lowest_empty": -1.7}}, "dipole_e_Å": -0.09, "angles_deg": {"Si85–O77–Si70": 141}}, {"state": "the arriving gas", "is": "a molecule of Cl₂", "lengths_Å": {"Cl146–Cl147": 1.99}, "bonded_neighbours_Å": {"Cl146": "Cl147 1.99", "Cl147": "Cl146 1.99"}, "bader_charges_e": {"Cl146": 0.0, "Cl147": 0.0}, "homo_lumo_gap_eV": {"r²SCAN+rVV10": 3.5, "HSE06-D3(BJ)": 4.8}}, {"state": "the adsorbed complex", "is": "a minimum off the path, the lowest that was found with the gas whole, which may lie at another site", "energy_eV": -0.37, "lengths_Å": {"Cl146–Cl147": 2.0, "Cl146–O125": 2.8, "Cl146–Si91": 3.47}, "bonded_neighbours_Å": {"Si91": "O125 1.62, O84 1.62, O137 1.62, O76 1.63", "O125": "H131 0.97, Si91 1.62", "Cl146": "Cl147 2.00", "Cl147": "Cl146 2.00"}, "bader_charges_e": {"Si91": 3.24, "O125": -1.48, "Cl146": 0.01, "Cl147": -0.02, "sum over the atoms from the gas": -0.01}, "gap_eV": {"r²SCAN+rVV10": 3.59, "HSE06-D3(BJ)": 4.91}, "dipole_e_Å": -0.03}, {"state": "the path's start", "is": "a minimum", "energy_eV": -0.3, "lengths_Å": {"Si85–Cl146": 6.38, "O77–Cl147": 5.03, "Cl146–Cl147": 1.99, "Si85–O77": 1.6}}, {"state": "the saddle", "is": "a saddle", "energy_eV": 2.39, "lengths_Å": {"Si85–Cl146": 2.78, "O77–Cl147": 1.82, "Cl146–Cl147": 2.35, "Si85–O77": 2.93}, "angles_deg": {"Cl147–Cl146–Si85": 48, "O77–Si85–Cl146": 94, "Cl146–Cl147–O77": 172, "Si85–O77–Cl147": 46}, "bonded_neighbours_Å": {"O77": "Si70 1.64, Cl147 1.82", "Si85": "F145 1.56, F144 1.57, O78 1.59, Cl147 2.12", "Cl146": "Cl147 2.35", "Cl147": "O77 1.82, Si85 2.12, Cl146 2.35"}, "bader_charges_e": {"O77": -1.13, "Si85": 3.19, "Cl146": -0.41, "Cl147": -0.01, "sum over the atoms from the gas": -0.42}, "gap_eV": {"r²SCAN+rVV10": 3.94, "HSE06-D3(BJ)": 5.04}, "dipole_e_Å": -0.08}, {"state": "the path's end", "is": "a minimum", "energy_eV": 1.98, "lengths_Å": {"Si85–Cl146": 2.11, "O77–Cl147": 1.68, "Cl146–Cl147": 2.7, "Si85–O77": 3.36}, "bonded_neighbours_Å": {"O77": "Si70 1.66, Cl147 1.68", "Si85": "F145 1.58, F144 1.60, O78 1.61, Cl146 2.11, Cl147 2.46", "Cl146": "Si85 2.11", "Cl147": "O77 1.68, Si85 2.46"}, "bader_charges_e": {"O77": -1.05, "Si85": 3.17, "Cl146": -0.67, "Cl147": 0.21, "sum over the atoms from the gas": -0.47}, "gap_eV": {"r²SCAN+rVV10": 4.44, "HSE06-D3(BJ)": 5.9}, "dipole_e_Å": -0.04, "other_bonds_since_the_reactants": "Si85–Cl147 formed"}]}, "structures": {"about": "Positions in Å of the reacting groups and the atoms that hold them, with the vacuum along +z. The minima and saddles are r²SCAN+rVV10's. The slab is periodic in its plane, so two bonded atoms may be printed a cell apart.", "the path's start": "Si70 -5.97 9.00 12.51; O77 -4.96 10.15 13.06; O78 -2.66 11.25 13.73; Si85 -3.91 10.39 14.24; F144 -4.60 11.13 15.46; F145 -3.33 9.05 14.84; Cl146 -7.28 14.33 17.96; Cl147 -6.53 12.70 17.10", "the saddle": "Si70 -6.01 9.04 12.50; O77 -5.04 10.27 12.97; O78 -2.51 11.00 13.63; Si85 -3.10 10.80 15.09; F144 -2.36 11.85 16.00; F145 -2.84 9.37 15.67; Cl146 -5.05 11.53 16.94; Cl147 -5.18 10.81 14.71", "the path's end": "Si70 -6.01 8.96 12.45; O77 -4.97 10.16 12.92; O78 -2.56 11.36 13.91; Si85 -2.89 10.97 15.44; F144 -1.66 11.63 16.21; F145 -2.68 9.41 15.64; Cl146 -4.29 11.56 16.90; Cl147 -5.15 10.64 14.51"}, "notes_on_the_results": {"doubts": ["In the path's end Cl147 bridges O77 and Si85, which the equation doesn't show."]}, "run_times": ["search for the lowest product with the learned potential PET-MAD and D3(BJ), 2 runs (147 atoms): 727 to 848 s each on 16 vCPUs (AMD EPYC).", "search for the step's paths with the learned potential PET-MAD and D3(BJ) (147 atoms): 5,525 s on 16 vCPUs (AMD EPYC).", "starts for a second search with the learned potential PET-MAD and D3(BJ) (147 atoms): 610 s on 8 vCPUs (AMD EPYC).", "searches for saddles and their ends with a learned potential, and not DFT (147 atoms): 141 s on one shared H100.", "first guesses at the step's saddles with the learned potential PET-MAD and D3(BJ) (147 atoms): 886 s on 16 vCPUs (AMD EPYC).", "relaxations with a learned potential, and not DFT (147 atoms): 42 s on one shared H100.", "checks of the proposed structures with the learned potential PET-MAD and D3(BJ) (147 atoms): 24 s on 8 vCPUs (Intel Xeon).", "single points of a molecule or a capped cluster in HSE06-D3(BJ), ωB97M-V, r²SCAN+rVV10, in a triple-zeta basis, in PySCF, 5 runs (2 to 12 atoms): 11 to 105 s each on 8 vCPUs (Intel Xeon).", "CCSD(T) of a molecule or a capped cluster in a triple-zeta basis, with MP2 in a quadruple-zeta one, in PySCF, 2 runs (2 to 10 atoms): 8 to 93 s each on 8 vCPUs (Intel Xeon).", "CCSD(T) of a molecule or a capped cluster in a triple-zeta basis, with MP2 in a quadruple-zeta one, in PySCF, 3 runs (12 atoms): 424 to 465 s each on 16 vCPUs (AMD EPYC)."]}